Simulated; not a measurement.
{"formula": "Rb2Cu3(SeO3)4", "space_group": "P-1", "property": "altermagnetism and spin splitting", "method": {"name": "r²SCAN+U (U = 3 eV on Cu)", "program": "dft", "known_error": "Its classing of a given order agreed with a second analysis for all 137 antiferromagnets in our tests, so it is as sure as the calculated order and structure."}, "notes": ["The remaining notes are on the crystal's structure and ground state.", "In our tests on ten oxides and oxychlorides of divalent Cu, the gap in r²SCAN with a U missed measured ones by 0.4 eV on average, and was from 1.0 too narrow to 0.4 too wide.", "r²SCAN+U can choose the wrong magnetic order, or give one to a crystal that really has none."], "values": {"is_altermagnet": false, "largest_spin_moment_within_a_sphere_μB": 0.73}, "structure": {"cell": {"a": 5.451, "b": 7.66, "c": 8.468, "alpha": 100.69, "beta": 107.97, "gamma": 92.51}, "sites": [["Rb", "2i", 0.1378, 0.5601, 0.2678], ["Cu", "1a", 0, 0, 0], ["Cu", "2i", 0.3914, 0.7649, 0.7638], ["Se", "2i", 0.1973, 0.1318, 0.4218], ["Se", "2i", 0.4338, 0.1784, 0.8848], ["O", "2i", 0.0462, 0.7328, 0.5994], ["O", "2i", 0.1102, 0.9735, 0.2382], ["O", "2i", 0.266, 0.771, 0.9567], ["O", "2i", 0.2798, 0.2013, 0.044], ["O", "2i", 0.3845, 0.3557, 0.8014], ["O", "2i", 0.4451, 0.267, 0.4095]], "relaxed_in": "r²SCAN+U (U = 3 eV on Cu)", "starting_structure": "a guess, made by putting other elements into another crystal's structure, and relaxing or resizing it with learned potentials"}, "ground_state": {"method": "r²SCAN+U", "program": "dft", "energy_above_hull_meV_per_atom": 0, "magnetic_order": "antiferromagnetic"}, "notes_on_the_results": {"notes": ["In the calculated order, spins are parallel out to 3.51 Å, and opposed in all of the Cu1–Cu2 pairs at 3.66 Å and in all of the Cu2–Cu2 pairs at 4.66 Å. An element's sites are numbered as they come in the structure. The real crystal's pattern can be another.", "It isn't an altermagnet, since a translation takes one spin's atoms to the other's, which makes the two spins' bands the same at every k-point. None of the orders that were searched is one."]}}